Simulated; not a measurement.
{"formula": "CsRbTl2Cl8", "space_group": "I-4", "property": "spin–orbit splittings at the band edges", "method": {"name": "r²SCAN with spin–orbit coupling", "program": "dft", "known_error": "In our tests on 11 semiconductors with no atom heavier than tellurium, r²SCAN's split-off energies were typically 5% under the measured ones (in Carrier and Wei, arXiv:cond-mat/0403409), while its gaps are usually too narrow, and its spin splittings have had only one test against measurement (Sakano et al., arXiv:1205.3005)."}, "notes": ["The bands, and so the gap, were made self-consistent with spin–orbit coupling, with no atom moved.", "The remaining notes are on the crystal's structure and ground state.", "The gap of a halide in r²SCAN+rVV10 is typically 25 to 35% too narrow, by our tests."], "caution": "Some of these results are doubtful; see the notes after them.", "values": {"r²SCAN_gap_without_the_coupling_eV": 2.95, "r²SCAN_gap_with_the_coupling_eV": 2.94, "valence_top_at": "Γ", "conduction_bottom_at": "Γ", "valence_spin_splitting_meV": 1, "valence_spin_splitting_coefficient_α_eV_Å": "under 0.05", "conduction_spin_splitting_meV": 0, "conduction_spin_splitting_coefficient_α_eV_Å": "under 0.05"}, "structure": {"cell": {"a": 7.209, "c": 15.446}, "sites": [["Cs", "2a", 0, 0, 0], ["Rb", "2c", 0, 0.5, 0.25], ["Tl", "2b", 0, 0, 0.5], ["Tl", "2d", 0, 0.5, 0.75], ["Cl", "8g", 0.1581, 0.2328, 0.4102], ["Cl", "8g", 0.1736, 0.7286, 0.8356]], "relaxed_in": "r²SCAN+rVV10", "starting_structure": "a calculated one from the Alexandria database"}, "ground_state": {"method": "r²SCAN+rVV10", "program": "dft", "energy_above_hull_meV_per_atom": 35, "magnetic_order": "none"}, "notes_on_the_results": {"notes": ["Without the coupling, the valence edge at Γ has three levels within 16 meV. With it, the second pair of levels there lies 3.9 meV lower than the first, and the third 82 meV lower. The closest fit to one threefold level has a split-off energy of 78 meV. That doesn't count as a value, since without the coupling another level lies only 142 meV beyond them, and may be among those pairs.", "Without the coupling, the conduction edge isn't a threefold level that lies clear of the other bands, so it gets no split-off energy.", "Spins at the valence edge: the band's two branches lie 1.2 meV apart. The edge lies 0.020 Å⁻¹ from Γ, where time reversal makes them meet, and under 1 meV higher than the band there. Near Γ they have no splitting that is linear in k, or one with a coefficient under 0.05 eV Å. The fit gives about 0.029, which is too small to be resolved here.", "Spins at the conduction edge: the band's two branches lie within 1 meV of each other. Near Γ they have no splitting that is linear in k, or one with a coefficient under 0.05 eV Å."]}, "run_times": {"this_property": ["r²SCAN single point, 2 runs (12 atoms): 9 s (32 k-points) and 15 s (5×5×5 k-mesh) on 4 vCPUs (AMD EPYC).", "r²SCAN single point with band energies, 2 runs (12 atoms, 32 k-points): 13 s (bands at 24 k-points) and 15 s (bands at 3 k-points) on 4 vCPUs.", "r²SCAN+SOC single point with band energies (12 atoms, 32 k-points, with a search for the band edges over many further k-points): 44 s on 16 vCPUs (AMD EPYC).", "Together these used 15 vCPU-minutes."]}}